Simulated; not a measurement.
{"formula": "BaAg2SiSe3S", "space_group": "P1", "property": "band gap", "method": {"name": "HSE06, without phonons or spin–orbit coupling, but for the values that name the coupling", "program": "dft", "known_error": "In our tests on 80 compounds of Cu or Ag, HSE06 missed the measured gap by 0.35 eV on average, and was usually too narrow."}, "notes": ["Coordinates of k are in the reciprocal axes of the conventional cell."], "structure": {"cell": {"a": 6.339, "b": 6.43, "c": 6.42, "alpha": 112.78, "beta": 114.26, "gamma": 101.07}, "sites": [["Ag", "1a", 0, 0, 0], ["Ag", "1a", 0.3669, 0.3692, 0.9712], ["Ba", "1a", 0.1791, 0.6934, 0.476], ["Si", "1a", 0.6983, 0.1868, 0.4789], ["Se", "1a", 0.3526, 0.8413, 0.1019], ["Se", "1a", 0.6511, 0.5294, 0.4799], ["Se", "1a", 0.7193, 0.2191, 0.8541], ["S", "1a", 0.0312, 0.1668, 0.4844]], "relaxed_in": "r²SCAN+rVV10", "starting_structure": "a calculated one from the Open Quantum Materials Database"}, "values": {"band_gap_eV": 1.39, "gap_type": "indirect", "valence_top_at": "zone-boundary point k = (0.5, 0.5, −0.5)", "conduction_bottom_at": "Γ", "least_direct_gap_eV": 1.64, "least_direct_gap_at": "zone-boundary point k = (0.5, 0.5, −0.5)", "band_gap_with_spin_orbit_eV": 1.38}, "ground_state": {"method": "r²SCAN+rVV10", "program": "dft", "energy_above_hull_meV_per_atom": 8, "band_gap_eV": 0.86, "magnetic_order": "none"}, "notes_on_the_results": {"notes": ["The gap with spin–orbit coupling is HSE06's, less the 0.01 eV that the coupling takes from the gap in r²SCAN on this structure."]}, "run_times": {"this_property": ["HSE06 single point with band energies (8 atoms, 100 k-points, bands at 1 k-point): 41 s on 16 vCPUs (AMD EPYC).", "r²SCAN single point (8 atoms, 4×4×4 k-mesh): 16 s on 4 vCPUs (AMD EPYC).", "r²SCAN single point (8 atoms, 6×6×6 k-mesh): 13 s on 16 vCPUs (AMD EPYC).", "r²SCAN single point with band energies (8 atoms, 5×5×5 k-mesh, bands at 373 k-points): 21 s on 16 vCPUs (AMD EPYC).", "r²SCAN single point with band energies (8 atoms, 5×5×5 k-mesh, bands at 30 k-points): 35 s on 4 vCPUs (AMD EPYC).", "r²SCAN+SOC single point with band energies (8 atoms, 96 k-points, with a search for the band edges over many further k-points): 50 s on 16 vCPUs (AMD EPYC).", "Together these used 37 vCPU-minutes.", "Of these, the runs added for a study of the band edges with spin–orbit coupling (methods run: r²SCAN, r²SCAN+SOC) used 26 vCPU-minutes.", "A calculation may also rest on runs that weren't added for it."]}}